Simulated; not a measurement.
{"material": "Pd₂Si on AlGaN₂(000-1)", "family": "contacts to nitride semiconductors", "design": {"semiconductor": "AlGaN2", "face": "(000-1)", "contact": "Pd2Si"}, "name": "Pd₂Si on AlGaN₂(000-1)", "semiconductor": "AlGaN2", "semiconductor_face": "(000-1)", "contact": "Pd2Si", "contact_structure": "Fe₂P type", "contact_space_group": "P-62m", "spin": "none, so any magnetic order is left out", "terminating_element": null, "segregated_element": null, "method": "Periodic cells of alternating semiconductor and contact, each with two interfaces and its own orientation of the contact, which takes the strain. The learned potential PET-MAD chose each cell's endings and arrangement. Our DFT code then relaxed all but the semiconductor's middle in r²SCAN (PAW, 480 eV). A barrier joins r²SCAN's Fermi level to the bulk's HSE06 band edges through the electrostatic potential in that middle, with spin–orbit coupling in the valence edge. It is the named face's, and the interface energy is the mean of that face's and the opposite one's. The interface energy is against the bulk semiconductor and the strained contact, whose strain energy is the learned potential's, at the chemical potentials given, which are in the middle of any range that is left free, and against the pure element for any added atoms. That with no reservoir has each cell at the potentials that favour it least, of those that the two crystals allow with the difference between the two mixed elements held as given. A relaxation has settled once its forces are under 0.12 eV/Å and the next step promises under 0.03 eV, or once they are under 0.35 eV/Å and two steps have gained under 0.03 eV.", "check_against_measurements": {"summary": "This method failed its comparison with measurements on such contacts. Against published electron barriers of 13 contacts on GaN and AlN, it was 1.16 eV off (root mean square), though studies of n-type and p-type layers differ by more than that among themselves. Within one study, the difference between two contacts was 1.00 eV off, which is worse than the 0.42 eV of predicting none. AlGaN₂, BN, most compounds and interface energies are unchecked. That comparison came before the search was made to favour stoichiometric faces, and a rerun of most of its cases was still worse than predicting none. The calculated gaps of GaN and AlN are 3.15 and 5.61 eV, against a measured 3.43 (Liu et al., MRS Proceedings) and 6.02 (Physical Review B 82, 075208, 2010). So these values are this method's, and aren't known to be a real contact's.", "properties": {}}, "notes": ["across this face the ordered alloy is a stack of pure planes, and each face is tried with only three of its four endings, so which parent compound's layer the contact meets, and a surplus of up to a plane, needn't be a preference", "on this polar face the barrier is rough, as the potential's slope in the semiconductor's middle is followed in a straight line to the face", "every interface is clean and at 0 K; the search lets the outer 3 to 4 Å of each crystal mix, which for a reactive metal can take up most or all of the contact, as that may be only 11 Å thick", "the search is short and can miss the lowest arrangement, and the barriers have no image lowering or band bending", "the k-mesh is shifted to leave out the zone's centre, so states at a band's very edge aren't sampled; a negative barrier means that the Fermi level lies in the band, and its size is rough", "VASP supplied the band edges' small steps from the k-mesh to the true extrema, and the spin–orbit shift", "the two mixed elements' chemical potentials differ as the energies of formation of AlN and GaN do, or as nearly as the contact allows", "in choosing the cells, any more or less N than a stoichiometric face has was priced at whichever end of the semiconductor's range of chemical potentials favours it least", "AlGaN₂ is an ordered crystal, which stands for the alloy with equal parts", "the search could add or remove outer atoms, so the element that meets the contact needn't be the one that usually ends this face"], "electron_barrier_eV": 2.81, "hole_barrier_eV": 1.37, "hse06_band_gap_eV": 4.18, "interface_energy_J_per_m2": 2.21, "interface_energy_with_no_reservoir_J_per_m2": 2.24, "values_are": "means over the cells", "cells_without_a_result": 0, "barrier_standard_error_eV": 0.19, "barrier_standard_error_is": "from these cells' scatter", "chemical_potentials_against_the_elements_eV": {"Al": -2.6, "Ga": -0.65, "N": -0.65, "Pd": -0.52, "Si": -1.04}, "cells": [{"contact_face": "(0001)", "contact_strains_percent": [-2.8, -2.8], "area_angstrom2": 34.3, "formula": "Al20Ga16N36Pd24Si12", "electron_barrier_eV": 3.0, "hole_barrier_eV": 1.18, "interface_energy_J_per_m2": 2.18, "rough_electron_barrier_at_the_opposite_face_eV": 1.73, "k_mesh": [6, 6, 1], "largest_force_eV_per_angstrom": 0.056, "relaxation_settled": true, "thickest_mixed_layer_angstrom": 0.0, "contact_atoms": 36, "contact_atoms_over_3.6_angstrom_from_the_semiconductors": 27, "structure_from_the_learned_potential": {"lattice_angstrom": [[6.291, 0.0, 0.0], [3.145, 5.448, 0.0], [4.663, 2.709, 38.206]], "species": ["Pd", "Pd", "Pd", "Si", "Si", "Si", "Pd", "Pd", "Pd", "Al", "Al", "Al", "Al", "N", "N", "N", "N", "Ga", "Ga", "Ga", "Ga", "N", "N", "N", "N", "Al", "Al", "Al", "Al", "N", "N", "N", "N", "Ga", "Ga", "Ga", "Ga", "N", "N", "N", "N", "Al", "Al", "Al", "Al", "N", "N", "N", "N", "Ga", "Ga", "Ga", "Ga", "N", "N", "N", "N", "Al", "Al", "Al", "Al", "N", "N", "N", "N", "Ga", "Ga", "Ga", "Ga", "N", "N", "N", "N", "Al", "Al", "Al", "Al", "N", "N", "N", "N", "Si", "Pd", "Pd", "Pd", "Si", "Si", "Pd", "Pd", "Pd", "Si", "Pd", "Pd", "Pd", "Si", "Pd", "Pd", "Pd", "Si", "Si", "Pd", "Pd", "Pd", "Si", "Pd", "Pd", "Pd", "Si"], "cartesian_positions_angstrom": [[5.687, 3.632, -14.779], [1.939, 1.501, -14.779], [5.115, 0.35, -14.777], [3.201, 3.644, -14.709], [3.197, 0.011, -13.186], [6.346, 1.831, -13.058], [4.014, 2.212, -12.873], [4.029, 5.063, -12.859], [7.846, 3.655, -12.86], [6.292, 5.443, -10.52], [3.166, 5.426, -10.48], [7.869, 2.748, -10.472], [4.696, 2.717, -10.474], [4.73, 0.885, -9.935], [1.586, 0.925, -9.932], [6.269, 3.631, -9.927], [3.146, 3.629, -9.867], [1.579, 0.914, -7.931], [4.723, 0.897, -7.932], [6.282, 3.632, -7.929], [3.146, 3.631, -7.898], [3.146, -0.001, -7.289], [4.72, 2.712, -7.283], [0.008, 0.005, -7.283], [7.854, 2.726, -7.282], [0.003, 0.002, -5.375], [7.861, 2.724, -5.375], [6.292, 5.448, -5.377], [4.72, 2.72, -5.375], [4.718, 0.905, -4.817], [6.289, 3.632, -4.818], [1.574, 0.908, -4.817], [3.146, 3.631, -4.821], [4.718, 0.908, -2.846], [6.291, 3.632, -2.846], [1.573, 0.908, -2.846], [3.145, 3.632, -2.846], [0.0, 0.0, -2.178], [7.864, 2.724, -2.178], [6.291, 5.448, -2.178], [4.718, 2.724, -2.178], [0.0, 0.0, -0.286], [7.864, 2.724, -0.286], [6.291, 5.448, -0.286], [4.718, 2.724, -0.286], [4.718, 0.908, 0.286], [6.291, 3.632, 0.286], [1.573, 0.908, 0.286], [3.145, 3.632, 0.286], [4.718, 0.908, 2.252], [6.291, 3.632, 2.252], [1.573, 0.908, 2.252], [3.145, 3.632, 2.252], [0.0, 0.0, 2.919], [7.864, 2.724, 2.919], [6.291, 5.448, 2.919], [4.718, 2.724, 2.919], [0.002, -0.002, 4.817], [7.865, 2.724, 4.819], [6.289, 5.449, 4.817], [4.721, 2.726, 4.817], [4.718, 0.908, 5.382], [6.292, 3.635, 5.388], [1.57, 0.906, 5.388], [3.148, 3.63, 5.388], [4.719, 0.909, 7.34], [1.562, 0.914, 7.359], [3.147, 3.62, 7.359], [6.301, 3.64, 7.359], [7.863, 2.725, 8.007], [9.423, 5.44, 8.007], [3.144, 0.017, 8.007], [4.732, 2.718, 8.007], [3.171, 5.404, 9.908], [4.747, 2.769, 9.908], [3.096, 0.003, 9.908], [1.575, 2.725, 9.939], [1.541, 0.911, 10.42], [6.312, 3.659, 10.42], [3.16, 3.603, 10.421], [4.72, 0.909, 10.51], [4.72, 0.91, 12.276], [6.53, 4.255, 12.52], [0.923, 0.809, 12.52], [3.56, 3.12, 12.521], [1.573, 2.726, 13.914], [4.721, 4.541, 14.186], [3.098, 0.945, 14.284], [8.646, 4.932, 14.283], [5.563, 2.295, 14.28], [4.72, 0.907, 16.112], [3.489, 3.096, 16.092], [6.581, 4.194, 16.092], [0.941, 0.878, 16.092], [1.574, 2.722, 17.826], [3.077, 0.913, 17.932], [8.679, 4.927, 17.933], [5.548, 2.324, 17.934], [4.72, 4.538, 17.879], [4.719, 0.904, 19.772], [3.468, 3.07, 19.757], [6.612, 4.189, 19.758], [0.93, 0.903, 19.758], [1.574, 2.72, 21.539], [3.079, 0.908, 21.607], [8.682, 4.929, 21.611], [5.542, 2.324, 21.608], [4.72, 4.536, 21.532]]}, "structure_relaxed_in_r2scan": {"lattice_angstrom": [[6.291, 0.0, 0.0], [3.145, 5.448, 0.0], [4.682, 2.727, 38.233]], "species": ["Pd", "Pd", "Pd", "Si", "Si", "Si", "Pd", "Pd", "Pd", "Al", "Al", "Al", "Al", "N", "N", "N", "N", "Ga", "Ga", "Ga", "Ga", "N", "N", "N", "N", "Al", "Al", "Al", "Al", "N", "N", "N", "N", "Ga", "Ga", "Ga", "Ga", "N", "N", "N", "N", "Al", "Al", "Al", "Al", "N", "N", "N", "N", "Ga", "Ga", "Ga", "Ga", "N", "N", "N", "N", "Al", "Al", "Al", "Al", "N", "N", "N", "N", "Ga", "Ga", "Ga", "Ga", "N", "N", "N", "N", "Al", "Al", "Al", "Al", "N", "N", "N", "N", "Si", "Pd", "Pd", "Pd", "Si", "Si", "Pd", "Pd", "Pd", "Si", "Pd", "Pd", "Pd", "Si", "Pd", "Pd", "Pd", "Si", "Si", "Pd", "Pd", "Pd", "Si", "Pd", "Pd", "Pd", "Si"], "cartesian_positions_angstrom": [[5.674, 3.684, -14.813], [1.961, 1.459, -14.809], [5.06, 0.32, -14.806], [3.188, 3.629, -14.77], [3.189, -0.003, -13.136], [6.333, 1.812, -13.052], [4.026, 2.223, -12.932], [3.993, 5.058, -12.921], [7.834, 3.607, -12.927], [6.291, 5.45, -10.498], [3.185, 5.431, -10.495], [7.861, 2.766, -10.489], [4.69, 2.705, -10.493], [4.74, 0.878, -9.92], [1.592, 0.943, -9.915], [6.256, 3.634, -9.915], [3.148, 3.632, -9.864], [1.58, 0.923, -7.936], [4.728, 0.897, -7.939], [6.277, 3.633, -7.936], [3.147, 3.633, -7.909], [3.147, 0.002, -7.284], [4.718, 2.712, -7.276], [0.013, 0.006, -7.276], [7.854, 2.733, -7.275], [0.004, 0.003, -5.377], [7.86, 2.727, -5.376], [6.292, 5.449, -5.38], [4.719, 2.72, -5.376], [4.72, 0.906, -4.813], [6.289, 3.634, -4.813], [1.575, 0.91, -4.813], [3.146, 3.633, -4.816], [4.718, 0.908, -2.846], [6.291, 3.632, -2.846], [1.573, 0.908, -2.846], [3.145, 3.632, -2.846], [0.0, 0.0, -2.178], [7.864, 2.724, -2.178], [6.291, 5.448, -2.178], [4.718, 2.724, -2.178], [0.0, 0.0, -0.286], [7.864, 2.724, -0.286], [6.291, 5.448, -0.286], [4.718, 2.724, -0.286], [4.718, 0.908, 0.286], [6.291, 3.632, 0.286], [1.573, 0.908, 0.286], [3.145, 3.632, 0.286], [4.718, 0.908, 2.252], [6.291, 3.632, 2.252], [1.573, 0.908, 2.252], [3.145, 3.632, 2.252], [0.0, 0.0, 2.919], [7.864, 2.724, 2.919], [6.291, 5.448, 2.919], [4.718, 2.724, 2.919], [0.002, -0.003, 4.816], [7.865, 2.724, 4.817], [6.289, 5.448, 4.816], [4.721, 2.726, 4.816], [4.719, 0.908, 5.376], [6.293, 3.634, 5.385], [1.571, 0.907, 5.384], [3.148, 3.629, 5.385], [4.72, 0.907, 7.335], [1.564, 0.914, 7.354], [3.147, 3.618, 7.355], [6.304, 3.637, 7.354], [7.866, 2.722, 8.009], [9.425, 5.439, 8.001], [3.147, 0.015, 8.001], [4.735, 2.715, 8.001], [3.173, 5.399, 9.895], [4.75, 2.768, 9.895], [3.096, 0.001, 9.894], [1.577, 2.723, 9.938], [1.54, 0.906, 10.424], [6.313, 3.662, 10.422], [3.166, 3.599, 10.419], [4.721, 0.907, 10.504], [4.727, 0.903, 12.255], [6.494, 4.24, 12.534], [0.951, 0.767, 12.536], [3.578, 3.16, 12.534], [1.575, 2.723, 13.897], [4.724, 4.54, 14.264], [3.105, 0.969, 14.27], [8.626, 4.926, 14.271], [5.579, 2.281, 14.271], [4.724, 0.906, 16.114], [3.539, 3.112, 16.096], [6.553, 4.231, 16.092], [0.928, 0.831, 16.091], [1.577, 2.725, 17.811], [3.074, 0.928, 17.925], [8.673, 4.917, 17.934], [5.568, 2.323, 17.928], [4.721, 4.541, 17.904], [4.723, 0.905, 19.76], [3.488, 3.07, 19.76], [6.599, 4.21, 19.766], [0.928, 0.899, 19.763], [1.571, 2.728, 21.497], [3.078, 0.909, 21.601], [8.692, 4.933, 21.6], [5.537, 2.336, 21.592], [4.72, 4.547, 21.562]]}}, {"contact_face": "(10-10)", "contact_strains_percent": [3.7, -2.8], "area_angstrom2": 68.5, "formula": "Al40Ga32N72Pd43Si21", "electron_barrier_eV": 2.62, "hole_barrier_eV": 1.57, "interface_energy_J_per_m2": 2.24, "rough_electron_barrier_at_the_opposite_face_eV": 1.78, "k_mesh": [4, 4, 1], "largest_force_eV_per_angstrom": 0.065, "relaxation_settled": true, "thickest_mixed_layer_angstrom": 0.0, "contact_atoms": 64, "contact_atoms_over_3.6_angstrom_from_the_semiconductors": 44, "structure_from_the_learned_potential": {"lattice_angstrom": [[6.291, 0.0, 0.0], [0.0, 10.896, 0.0], [-0.896, 3.088, 36.801]], "species": ["Pd", "Pd", "Pd", "Pd", "Pd", "Pd", "Si", "Si", "Si", "Pd", "Si", "Pd", "Si", "Si", "Pd", "Pd", "Pd", "Pd", "Pd", "Al", "Al", "Al", "Al", "Al", "Al", "Al", "Al", "N", "N", "N", "N", "N", "N", "N", "N", "Ga", "Ga", "Ga", "Ga", "Ga", "Ga", "Ga", "Ga", "N", "N", "N", "N", "N", "N", "N", "N", "Al", "Al", "Al", "Al", "Al", "Al", "Al", "Al", "N", "N", "N", "N", "N", "N", "N", "N", "Ga", "Ga", "Ga", "Ga", "Ga", "Ga", "Ga", "Ga", "N", "N", "N", "N", "N", "N", "N", "N", "Al", "Al", "Al", "Al", "Al", "Al", "Al", "Al", "N", "N", "N", "N", "N", "N", "N", "N", "Ga", "Ga", "Ga", "Ga", "Ga", "Ga", "Ga", "Ga", "N", "N", "N", "N", "N", "N", "N", "N", "Al", "Al", "Al", "Al", "Al", "Al", "Al", "Al", "N", "N", "N", "N", "N", "N", "N", "N", "Ga", "Ga", "Ga", "Ga", "Ga", "Ga", "Ga", "Ga", "N", "N", "N", "N", "N", "N", "N", "N", "Al", "Al", "Al", "Al", "Al", "Al", "Al", "Al", "N", "N", "N", "N", "N", "N", "N", "N", "Si", "Si", "Si", "Pd", "Pd", "Pd", "Pd", "Pd", "Pd", "Pd", "Pd", "Pd", "Si", "Si", "Si", "Pd", "Pd", "Pd", "Pd", "Pd", "Pd", "Si", "Si", "Si", "Pd", "Pd", "Pd", "Pd", "Pd", "Pd", "Si", "Si", "Si", "Pd", "Pd", "Pd", "Pd", "Pd", "Pd", "Si", "Si", "Si", "Pd", "Pd", "Pd"], "cartesian_positions_angstrom": [[3.743, 6.087, -15.193], [1.713, 0.61, -15.044], [3.898, 9.727, -14.898], [1.648, 7.913, -14.888], [3.9, 2.427, -14.839], [1.634, 4.293, -14.856], [0.074, 9.767, -14.861], [0.073, 2.421, -14.806], [6.185, 6.103, -14.614], [5.691, 0.588, -13.205], [3.352, 0.566, -13.179], [5.671, 8.306, -13.057], [3.225, 8.055, -13.084], [3.191, 4.082, -13.017], [5.619, 3.692, -12.826], [1.728, 2.266, -12.847], [1.686, 9.842, -12.696], [1.419, 6.111, -12.713], [4.383, 6.048, -12.5], [0.024, -0.008, -10.601], [1.567, 8.219, -10.572], [3.092, 10.874, -10.517], [4.746, 2.749, -10.513], [6.268, 5.431, -10.528], [4.738, 8.144, -10.496], [1.577, 2.718, -10.429], [3.144, 5.445, -10.388], [4.707, 0.908, -10.017], [1.555, 6.378, -9.958], [6.281, 9.086, -9.936], [3.172, 9.06, -9.922], [1.555, 0.901, -9.888], [0.014, 3.64, -9.878], [4.729, 6.35, -9.856], [3.159, 3.628, -9.882], [4.717, 0.902, -7.98], [-0.001, 9.088, -7.944], [3.155, 9.074, -7.935], [1.564, 0.897, -7.92], [0.004, 3.632, -7.899], [3.152, 3.622, -7.896], [1.561, 6.369, -7.922], [4.727, 6.359, -7.876], [3.135, 5.451, -7.288], [1.572, 8.18, -7.294], [3.151, -0.003, -7.302], [4.725, 8.178, -7.276], [0.008, 5.447, -7.268], [6.276, 0.0, -7.293], [4.724, 2.708, -7.288], [1.576, 2.718, -7.276], [6.295, 5.447, -5.362], [1.574, 8.177, -5.379], [-0.005, -0.0, -5.383], [1.575, 2.719, -5.371], [3.143, 5.449, -5.372], [4.721, 8.177, -5.372], [3.149, 10.896, -5.387], [4.72, 2.715, -5.376], [4.717, 6.355, -4.82], [0.002, 9.081, -4.818], [4.716, 0.905, -4.816], [0.0, 3.629, -4.817], [1.574, 6.359, -4.816], [3.145, 9.08, -4.82], [1.572, 0.902, -4.823], [3.148, 3.631, -4.821], [4.718, 6.356, -2.846], [0.0, 9.08, -2.846], [4.718, 0.908, -2.846], [0.0, 3.632, -2.846], [1.573, 6.356, -2.846], [3.145, 9.08, -2.846], [1.573, 0.908, -2.846], [3.145, 3.632, -2.846], [6.291, 5.448, -2.178], [1.573, 8.172, -2.178], [0.0, 0.0, -2.178], [1.573, 2.724, -2.178], [3.145, 5.448, -2.178], [4.718, 8.172, -2.178], [3.145, 10.896, -2.178], [4.718, 2.724, -2.178], [6.291, 5.448, -0.286], [1.573, 8.172, -0.286], [0.0, 0.0, -0.286], [1.573, 2.724, -0.286], [3.145, 5.448, -0.286], [4.718, 8.172, -0.286], [3.145, 10.896, -0.286], [4.718, 2.724, -0.286], [4.718, 6.356, 0.286], [0.0, 9.08, 0.286], [4.718, 0.908, 0.286], [0.0, 3.632, 0.286], [1.573, 6.356, 0.286], [3.145, 9.08, 0.286], [1.573, 0.908, 0.286], [3.145, 3.632, 0.286], [4.718, 6.356, 2.252], [0.0, 9.08, 2.252], [4.718, 0.908, 2.252], [0.0, 3.632, 2.252], [1.573, 6.356, 2.252], [3.145, 9.08, 2.252], [1.573, 0.908, 2.252], [3.145, 3.632, 2.252], [6.291, 5.448, 2.919], [1.573, 8.172, 2.919], [0.0, 0.0, 2.919], [1.573, 2.724, 2.919], [3.145, 5.448, 2.919], [4.718, 8.172, 2.919], [3.145, 10.896, 2.919], [4.718, 2.724, 2.919], [6.289, 5.447, 4.82], [1.574, 8.166, 4.811], [0.002, 0.001, 4.808], [1.568, 2.731, 4.817], [3.149, 5.45, 4.815], [4.721, 8.164, 4.812], [3.148, 10.901, 4.811], [4.721, 2.728, 4.812], [4.717, 6.35, 5.418], [0.001, 9.072, 5.377], [4.723, 0.916, 5.375], [-0.006, 3.64, 5.408], [1.574, 6.347, 5.405], [3.147, 9.073, 5.367], [1.571, 0.913, 5.366], [3.147, 3.637, 5.387], [3.154, 9.074, 7.314], [3.147, 3.634, 7.34], [-0.001, 9.078, 7.334], [1.567, 0.912, 7.323], [1.574, 6.333, 7.368], [4.734, 0.922, 7.338], [6.274, 3.655, 7.384], [4.718, 6.353, 7.397], [3.151, 10.892, 7.922], [0.005, 10.889, 7.97], [1.573, 2.739, 7.98], [1.584, 8.157, 7.991], [4.714, 8.181, 8.015], [4.697, 2.738, 8.044], [3.141, 5.425, 8.086], [0.005, 5.468, 8.095], [3.165, 0.074, 9.789], [1.548, 8.202, 9.855], [1.516, 2.7, 9.856], [0.012, 10.886, 9.89], [4.752, 8.186, 9.912], [4.729, 2.685, 9.965], [3.191, 5.426, 9.985], [6.262, 5.453, 10.03], [1.586, 0.903, 10.29], [4.731, 0.881, 10.363], [0.023, 9.077, 10.427], [3.126, 9.138, 10.43], [6.276, 3.624, 10.414], [4.697, 6.393, 10.494], [1.622, 6.381, 10.592], [3.1, 3.58, 10.642], [2.866, 9.466, 12.152], [1.928, 6.692, 12.318], [2.666, 3.25, 12.36], [1.883, 0.796, 12.405], [4.793, 0.185, 12.41], [4.289, 7.321, 12.468], [0.271, 3.091, 12.466], [0.534, 8.833, 12.602], [0.028, 5.674, 13.424], [3.335, 5.129, 13.78], [3.754, 2.021, 14.201], [3.835, 9.28, 14.31], [5.41, 3.703, 14.495], [5.518, 0.186, 14.583], [5.53, 7.59, 14.549], [1.643, 7.467, 14.767], [1.455, 3.552, 14.872], [1.532, 0.067, 14.933], [3.966, 0.118, 16.45], [3.926, 3.796, 16.379], [3.974, 7.298, 16.358], [2.309, 1.885, 16.375], [2.277, 5.547, 16.225], [2.358, 9.165, 16.389], [6.084, 1.905, 16.38], [6.131, 5.541, 16.343], [6.125, 9.155, 16.398], [1.477, 0.063, 17.834], [1.466, 3.745, 17.776], [1.491, 7.349, 17.792], [5.434, 0.072, 18.31], [5.429, 3.794, 18.22], [5.432, 7.352, 18.268], [3.539, 1.92, 18.592], [3.537, 5.569, 18.578], [3.575, 9.146, 18.608], [0.334, 1.893, 19.647], [0.371, 5.586, 19.689], [0.348, 9.15, 19.716], [2.266, 0.152, 20.061], [2.317, 3.745, 19.972], [2.262, 7.303, 20.068], [4.615, 0.084, 20.556], [4.622, 3.753, 20.473], [4.61, 7.343, 20.564]]}, "structure_relaxed_in_r2scan": {"lattice_angstrom": [[6.291, 0.0, 0.0], [0.0, 10.896, 0.0], [-0.868, 3.185, 36.813]], "species": ["Pd", "Pd", "Pd", "Pd", "Pd", "Pd", "Si", "Si", "Si", "Pd", "Si", "Pd", "Si", "Si", "Pd", "Pd", "Pd", "Pd", "Pd", "Al", "Al", "Al", "Al", "Al", "Al", "Al", "Al", "N", "N", "N", "N", "N", "N", "N", "N", "Ga", "Ga", "Ga", "Ga", "Ga", "Ga", "Ga", "Ga", "N", "N", "N", "N", "N", "N", "N", "N", "Al", "Al", "Al", "Al", "Al", "Al", "Al", "Al", "N", "N", "N", "N", "N", "N", "N", "N", "Ga", "Ga", "Ga", "Ga", "Ga", "Ga", "Ga", "Ga", "N", "N", "N", "N", "N", "N", "N", "N", "Al", "Al", "Al", "Al", "Al", "Al", "Al", "Al", "N", "N", "N", "N", "N", "N", "N", "N", "Ga", "Ga", "Ga", "Ga", "Ga", "Ga", "Ga", "Ga", "N", "N", "N", "N", "N", "N", "N", "N", "Al", "Al", "Al", "Al", "Al", "Al", "Al", "Al", "N", "N", "N", "N", "N", "N", "N", "N", "Ga", "Ga", "Ga", "Ga", "Ga", "Ga", "Ga", "Ga", "N", "N", "N", "N", "N", "N", "N", "N", "Al", "Al", "Al", "Al", "Al", "Al", "Al", "Al", "N", "N", "N", "N", "N", "N", "N", "N", "Si", "Si", "Si", "Pd", "Pd", "Pd", "Pd", "Pd", "Pd", "Pd", "Pd", "Pd", "Si", "Si", "Si", "Pd", "Pd", "Pd", "Pd", "Pd", "Pd", "Si", "Si", "Si", "Pd", "Pd", "Pd", "Pd", "Pd", "Pd", "Si", "Si", "Si", "Pd", "Pd", "Pd", "Pd", "Pd", "Pd", "Si", "Si", "Si", "Pd", "Pd", "Pd"], "cartesian_positions_angstrom": [[3.669, 5.979, -15.359], [1.668, 0.495, -15.044], [3.846, 9.636, -14.938], [1.613, 7.83, -14.886], [3.832, 2.297, -14.872], [1.615, 4.155, -14.849], [0.021, 9.658, -14.903], [0.035, 2.299, -14.842], [6.147, 5.974, -14.683], [5.623, 0.483, -13.291], [3.303, 0.432, -13.166], [5.532, 8.214, -13.104], [3.138, 7.959, -13.033], [3.136, 3.902, -12.975], [5.535, 3.555, -12.893], [1.659, 2.125, -12.832], [1.597, 9.736, -12.71], [1.37, 6.019, -12.776], [4.275, 5.904, -12.622], [0.026, 0.025, -10.628], [1.591, 8.253, -10.534], [3.102, 10.909, -10.522], [4.757, 2.79, -10.526], [6.27, 5.461, -10.532], [4.758, 8.166, -10.523], [1.597, 2.746, -10.449], [3.161, 5.484, -10.415], [4.716, 0.944, -10.003], [1.565, 6.41, -9.938], [6.293, 9.118, -9.926], [3.198, 9.094, -9.911], [1.559, 0.924, -9.881], [0.035, 3.67, -9.876], [4.746, 6.383, -9.841], [3.169, 3.662, -9.87], [4.725, 0.925, -7.996], [0.004, 9.107, -7.956], [3.172, 9.094, -7.946], [1.568, 0.916, -7.932], [0.015, 3.652, -7.917], [3.158, 3.644, -7.913], [1.568, 6.385, -7.938], [4.736, 6.378, -7.896], [3.143, 5.471, -7.275], [1.583, 8.2, -7.289], [3.16, 0.018, -7.294], [4.736, 8.195, -7.262], [0.016, 5.464, -7.257], [6.28, 0.019, -7.284], [4.733, 2.729, -7.281], [1.584, 2.734, -7.266], [6.299, 5.459, -5.366], [1.578, 8.188, -5.386], [-0.002, 0.011, -5.387], [1.578, 2.731, -5.375], [3.146, 5.461, -5.376], [4.726, 8.188, -5.373], [3.154, 10.908, -5.392], [4.725, 2.728, -5.382], [4.722, 6.367, -4.808], [0.007, 9.093, -4.808], [4.721, 0.917, -4.807], [0.004, 3.64, -4.807], [1.578, 6.372, -4.806], [3.15, 9.093, -4.811], [1.576, 0.914, -4.813], [3.152, 3.642, -4.811], [4.718, 6.356, -2.846], [0.0, 9.08, -2.846], [4.718, 0.908, -2.846], [0.0, 3.632, -2.846], [1.573, 6.356, -2.846], [3.145, 9.08, -2.846], [1.573, 0.908, -2.846], [3.145, 3.632, -2.846], [6.291, 5.448, -2.178], [1.573, 8.172, -2.178], [0.0, 0.0, -2.178], [1.573, 2.724, -2.178], [3.145, 5.448, -2.178], [4.718, 8.172, -2.178], [3.145, 10.896, -2.178], [4.718, 2.724, -2.178], [6.291, 5.448, -0.286], [1.573, 8.172, -0.286], [0.0, 0.0, -0.286], [1.573, 2.724, -0.286], [3.145, 5.448, -0.286], [4.718, 8.172, -0.286], [3.145, 10.896, -0.286], [4.718, 2.724, -0.286], [4.718, 6.356, 0.286], [0.0, 9.08, 0.286], [4.718, 0.908, 0.286], [0.0, 3.632, 0.286], [1.573, 6.356, 0.286], [3.145, 9.08, 0.286], [1.573, 0.908, 0.286], [3.145, 3.632, 0.286], [4.718, 6.356, 2.252], [0.0, 9.08, 2.252], [4.718, 0.908, 2.252], [0.0, 3.632, 2.252], [1.573, 6.356, 2.252], [3.145, 9.08, 2.252], [1.573, 0.908, 2.252], [3.145, 3.632, 2.252], [6.291, 5.448, 2.919], [1.573, 8.172, 2.919], [0.0, 0.0, 2.919], [1.573, 2.724, 2.919], [3.145, 5.448, 2.919], [4.718, 8.172, 2.919], [3.145, 10.896, 2.919], [4.718, 2.724, 2.919], [6.284, 5.45, 4.825], [1.571, 8.168, 4.815], [-0.003, 0.003, 4.813], [1.563, 2.733, 4.82], [3.145, 5.452, 4.819], [4.717, 8.167, 4.816], [3.145, 10.903, 4.814], [4.716, 2.732, 4.815], [4.713, 6.355, 5.418], [-0.001, 9.076, 5.375], [4.719, 0.92, 5.37], [-0.011, 3.645, 5.404], [1.571, 6.35, 5.403], [3.144, 9.078, 5.365], [1.568, 0.917, 5.361], [3.142, 3.642, 5.383], [3.149, 9.079, 7.318], [3.137, 3.639, 7.342], [-0.004, 9.078, 7.339], [1.56, 0.917, 7.322], [1.571, 6.336, 7.374], [4.726, 0.926, 7.338], [6.261, 3.662, 7.388], [4.711, 6.359, 7.405], [3.143, 10.899, 7.917], [0.0, 10.892, 7.956], [1.561, 2.744, 7.968], [1.584, 8.161, 7.988], [4.708, 8.188, 8.015], [4.685, 2.74, 8.034], [3.136, 5.428, 8.086], [-0.0, 5.475, 8.092], [3.152, 0.086, 9.791], [1.546, 8.211, 9.858], [1.49, 2.701, 9.846], [0.008, 10.892, 9.877], [4.748, 8.203, 9.92], [4.712, 2.682, 9.961], [3.183, 5.425, 9.993], [6.252, 5.456, 10.033], [1.575, 0.914, 10.288], [4.724, 0.879, 10.351], [0.025, 9.086, 10.409], [3.115, 9.158, 10.425], [6.257, 3.629, 10.406], [4.688, 6.406, 10.489], [1.62, 6.388, 10.589], [3.071, 3.572, 10.64], [2.889, 9.492, 12.15], [1.902, 6.68, 12.322], [2.604, 3.209, 12.338], [1.827, 0.802, 12.429], [4.87, 0.182, 12.416], [4.249, 7.3, 12.478], [0.194, 3.118, 12.486], [0.522, 8.822, 12.596], [0.022, 5.699, 13.44], [3.375, 5.032, 13.723], [3.815, 2.049, 14.149], [3.843, 9.293, 14.307], [5.469, 3.692, 14.57], [5.54, 0.166, 14.605], [5.582, 7.668, 14.52], [1.674, 7.436, 14.755], [1.496, 3.522, 14.88], [1.548, 0.076, 14.946], [3.979, 0.116, 16.444], [3.932, 3.75, 16.38], [4.019, 7.288, 16.306], [2.328, 1.867, 16.388], [2.311, 5.525, 16.233], [2.386, 9.158, 16.385], [6.112, 1.882, 16.414], [6.156, 5.492, 16.311], [6.157, 9.166, 16.411], [1.504, 0.035, 17.859], [1.485, 3.734, 17.78], [1.499, 7.332, 17.762], [5.45, 0.056, 18.311], [5.446, 3.78, 18.203], [5.44, 7.328, 18.267], [3.552, 1.899, 18.585], [3.582, 5.586, 18.516], [3.633, 9.098, 18.567], [0.328, 1.878, 19.644], [0.38, 5.574, 19.687], [0.308, 9.115, 19.71], [2.264, 0.194, 20.084], [2.309, 3.73, 19.977], [2.258, 7.244, 20.055], [4.618, 0.078, 20.556], [4.613, 3.754, 20.442], [4.606, 7.301, 20.584]]}}], "notes_on_the_results": {"notes": ["the search could add or remove atoms at the chemical potentials given, as if from a reservoir, and the interface energy includes what that gained; had the two crystals been their only source, with pure elements left over or the alloy's proportions shifted, the same cells would give 2.24 J/m², or less if those elements reacted in turn"]}, "run_times": ["structure search with the learned potential PET-MAD, 2 runs (108 to 208 atoms): 487 to 918 s each on 16 vCPUs (AMD EPYC).", "r²SCAN relaxation in our DFT code, 2 runs (108 to 208 atoms): 315 to 432 s each on 16 vCPUs (AMD EPYC).", "r²SCAN single point in our DFT code (108 atoms): 382 s on 16 vCPUs (AMD EPYC).", "r²SCAN single point in our DFT code (208 atoms): 463 s on 16 vCPUs (Intel Xeon)."]}